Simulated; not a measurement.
{"formula": "RbTcCl6", "space_group": "R-3m", "property": "optical response and colour of a metal", "method": {"name": "r²SCAN+rVV10", "program": "dft", "known_error": "In our tests on 21 metals, its reflectance near 633 nm missed the measured one by 4 percentage points in the median, but by 19 to 28 in copper, TiN and AuAl₂, and in an earlier test by 38 in VN."}, "notes": ["The spectrum is that of independent particles, without local fields or spin–orbit coupling. The free electrons' damping isn't calculated, but taken as 0.1 eV. The transitions between bands are smeared by 0.1 eV, and their lifetimes, which would smooth peaks and dips, are left out.", "A reflectance is a flat surface's at normal incidence, and the colour is that of its mirror reflection in daylight. They and ε are means over polarisations. The film is free-standing and has that mean ε, and the sunlight is AM1.5G. The sphere is far smaller than the wavelength, and a value for a range is a mean over photon energy.", "These are the figures of the magnetic order that is given, and can change much with that order. The plasma energy and colour can be far off if the moments are false.", "The lowest plasmon is taken as the first energy at which ε₁ rises through zero with an ε₂ under 2, or under 5 if that zero is sharp. The strongest peak of energy loss can lie far higher. Over 8 eV ε₁ often grazes zero, so the plasmon can be many eV wide, and another zero could have counted. Its energy hasn't been tested against measurement.", "The remaining notes are on the crystal's structure and ground state.", "Without a U, r²SCAN+rVV10 can turn an insulating oxide or halide with moments into a metal.", "r²SCAN+rVV10 can give a metal moments that are too large, or that the real one lacks, and can choose the wrong order."], "caution": "The crystal's structure or ground state is in some doubt; see the notes after the results.", "values": {"unscreened_plasma_energy_of_free_electrons_eV": 0.91, "least_unscreened_plasma_energy_over_polarisations_eV": 0.73, "polarisation_of_plasmon_and_onset": "across c", "lowest_plasmon_eV": 22.93, "interband_onset_eV": null, "reflectance_percent": {"450 nm": 18, "550 nm": 21, "633 nm": 19, "650 nm": 18}, "permittivity_at_633_nm": {"ε1": 5.8, "ε2": 1.9}, "interband_ε2": {"0.5 eV": 3.2, "0.75 eV": 1.7, "1 eV": 1.9, "1.25 eV": 0.97, "1.5 eV": 0.97, "2 eV": 2.2, "3 eV": 3.3, "5 eV": 2.4}, "colour_CIELAB": {"L*": 52, "a*": -2, "b*": 4, "C*": 4}, "sunlight_absorbed_by_an_opaque_piece_percent": 83, "daylight_through_a_10_nm_film_percent": 69, "width_of_hyperbolic_range_eV": 0.0, "absorption_of_a_small_sphere_in_water_um2_per_um3": {"400 to 700 nm": 12, "700 to 1350 nm": 3.5}, "mean_interband_ε2_from_800_to_2500_nm": 1.5}, "structure": {"cell": {"a": 9.231, "c": 8.499}, "sites": [["Rb", "3a", 0, 0, 0], ["Tc", "3b", 0, 0, 0.5], ["Cl", "18h", 0.1181, 0.8819, 0.658]], "relaxed_in": "r²SCAN+rVV10", "starting_structure": "a calculated one from the Alexandria database"}, "ground_state": {"method": "r²SCAN+rVV10", "program": "dft", "energy_above_hull_meV_per_atom": 53, "magnetic_order": "ferromagnetic"}, "notes_on_the_results": {"notes": ["The free electrons' plasma energy is 0.91 eV (1.0 across c and 0.7 along c). The plasmon is given for light polarised across c, where the crystal conducts best. That polarisation's ε₁ first rises through zero at 0.12 eV, but with an ε₂ of 63 that is too damped to count as a plasmon. The lowest zero that is sharp, or has little loss, is the plasmon at 22.93 eV. By axis, the lowest plasmons are: none under 8 eV (a zero at 0.12 eV is too damped) across c and 0.57 eV (a zero at 0.15 eV is too damped) along c.", "Up to 8 eV, the mean ε₂ of the transitions between bands has local peaks of 2.7 at 0.9 eV, 3.8 at 2.8 eV, 3.6 at 4.7 eV and 3.5 at 6.2 eV. For light polarised across c, the ε₂ of the transitions between bands is already over 1 at 0.3 eV, the lowest energy that is looked at, so no onset is given. But it falls under 1 higher up. Counting only energies below 5 eV, it stays there longest from 1.20 eV, and that stretch ends at 1.79 eV. A clear window, in which it stays under 1 just above the plasmon, is looked for only where the plasmon lies under 5 eV.", "At 633 nm, depending on the polarisation, it reflects 19% across c and 17% along c, a contrast of 2 points.", "Between 0.5 and 5 eV, a small sphere of it in water absorbs with its most prominent peak at 4.88 eV, where its cross-section for each volume is 43 μm² per μm³ and ε is 1.7 + 3.5i. The sphere's plasmon needs ε₁ near −3.5 and a small ε₂.", "From 0.57 eV to 0.66 eV, ε₁ is negative for one polarisation and positive for another. But to count as hyperbolic it has to be larger in size than ε₂ in both, and no such range is 0.05 eV wide. Within that stretch it comes nearest at 0.61 eV, where ε is −2.1 + 2.0i across c and 0.94 + 0.73i along c.", "The remaining notes are on the crystal's structure and ground state.", "The Tc ions lie on a symmetry axis and, by a rough count from the net moment, may have their d level partly filled. Uniform strains that split it led to no clearly lower state, but no run started from a Jahn–Teller distortion that alternates from ion to ion. So r²SCAN+rVV10 could have missed a gap that needs such a distortion, or an order of the orbitals or charges."]}, "run_times": {"this_property": ["r²SCAN+rVV10 single point with independent-particle optics (8 atoms, 8×8×8 k-mesh, 98 bands, k·p interpolation between the k-points, spin-polarised): 41 s on 16 vCPUs (Intel Xeon)."]}}